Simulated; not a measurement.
{"formula": "Lu5Au2Te2", "space_group": "Cmce", "property": "relaxed structure and formation energy", "method": {"name": "r²SCAN+rVV10", "program": "our DFT code"}, "notes": ["A learned potential took the relaxation's first steps, and DFT finished it. No distortion of lower symmetry was looked for, except any that an order of spins or orbitals brings, so the crystal may be unstable against one.", "The values with spin–orbit coupling rest on a further run, with no atom moved. All the others leave it out. In our tests on six compounds, our DFT code and VASP differed by 0.01 eV per atom on average in the coupling's effect on the formation energy.", "The hull is built from a list of measured and predicted phases of these elements, in the same method. Most of those were relaxed by a learned potential and then loosely by DFT, which in a few left the potential's cell as it was.", "In our tests the cohesive energies of 22 transition metals missed by 0.4 eV per atom on average, and a compound carries its elements' errors in proportion.", "The states at the Fermi level are averaged over about 0.1 eV.", "A label such as Lu1 counts that element's sites, in the structure's order.", "The formation energy is relative to hcp Lu (ferromagnetic in r²SCAN+rVV10, unlike the real metal; the moments lower that metal by about 25 meV per Lu atom), fcc Au and trigonal Te.", "Our list of phases has no other structure of this formula, so none was compared."], "values": {"formation_energy_eV_per_atom": -1.073, "energy_above_hull_meV_per_atom": 0, "cohesive_energy_eV_per_atom": 5.03, "band_gap_eV": 0.0, "states_at_fermi_level_per_eV_per_atom": 0.75, "unenhanced_sommerfeld_coefficient_mJ_per_K2_per_mol_of_atoms": 1.78, "density_g_per_cm3": 11.23, "volume_Å3_per_atom": 25.04, "magnetic_order": "none", "formation_energy_with_spin_orbit_eV_per_atom": -1.099, "band_gap_with_spin_orbit_eV": 0.0, "states_at_fermi_level_with_spin_orbit_per_eV_per_atom": 0.77, "dimensions_of_bonding": 3, "is_polar": false, "nearest_neighbours_Å": {"Lu–Au": 2.88, "Lu–Te": 3.11}, "neighbours": {"Lu1": "4 Au (2 at 3.00 and 2 at 3.01 Å), 2 Te at 3.13 Å and 8 Lu (4 at 3.43 and 4 at 3.44 Å)", "Lu2": "3 Au (1 at 2.88, 1 at 2.93 and 1 at 2.96 Å), 3 Te (1 at 3.11, 1 at 3.18 and 1 at 3.19 Å) and 3 Lu (1 at 3.43, 1 at 3.44 and 1 at 3.52 Å)", "Au": "8 Lu at 2.88 to 3.01 Å and 1 Au at 2.98 Å", "Te": "7 Lu at 3.11 to 3.19 Å"}, "lowest_mixture_of_other_formulas": [{"formula": "Lu6AuTe5", "space_group": "C2/m", "share_of_atoms": 0.533, "formation_energy_eV_per_atom": -1.304, "structure_is_by_analogy": true}, {"formula": "Lu2Au", "space_group": "Pnma", "share_of_atoms": 0.333, "formation_energy_eV_per_atom": -0.706, "structure_is_from": "the Materials Project"}, {"formula": "LuAu", "space_group": "Cmcm", "share_of_atoms": 0.133, "formation_energy_eV_per_atom": -0.927, "structure_is_by_analogy": true}], "energy_above_that_mixture_meV_per_atom": -19}, "measured": ["Measured at an unlisted temperature: a = 15.056 Å, b = 7.749 Å and c = 7.755 Å (Chai and Corbett, Inorganic Chemistry, 2011; COD 4326683). The relaxed volume is 0.3% smaller. In the measured cell, the relaxed fractional coordinates put every atom within 0.02 Å of its measured place.", "Measured: volume 25.13 Å³/atom (293 K, diffraction)."], "structure": {"cell": {"a": 15.061, "b": 7.745, "c": 7.729}, "sites": [["Lu", "4a", 0, 0, 0], ["Lu", "16g", 0.1215, 0.1614, 0.3399], ["Au", "8f", 0, 0.1373, 0.6352], ["Te", "8d", 0.208, 0, 0]], "relaxed_in": "r²SCAN+rVV10", "before_relaxation": {"source": "a measured one from the Crystallography Open Database", "space_group": "Cmce", "cell": {"a": 15.056, "b": 7.749, "c": 7.755}, "sites": [["Lu", "4a", 0, 0, 0], ["Lu", "16g", 0.1224, 0.1622, 0.3391], ["Au", "8f", 0, 0.136, 0.6344], ["Te", "8d", 0.2084, 0, 0]]}}, "notes_on_the_results": {"notes": ["Through its 2 Te, Lu1 shares corners with 12 Lu (Lu–Te–Lu 66 to 146°). Through its 3 Te, Lu2 shares edges with 2 Lu, and corners with 14 Lu (Lu–Te–Lu 66 to 146°). That count leaves out Au.", "The LuAu in the mixture lies 11 meV per atom below a measured form, which is in space group Pm-3m (COD 1510226).", "The relaxed crystal is itself among the listed phases, one from the Materials Project, and the Materials Project or the COD lists a sample in its space group.", "No lower state came from starting with parallel spins. The first, coarse run had moments, which died in the relaxation."], "on_the_method": {"known_error": "On compounds with a large volume per atom in our tests, it missed measured formation enthalpies by 0.06 eV per atom and volumes by 1.7% on average. Its competing phases and elements may have used any of our builds. Put on one zero, their energies agreed within 0.13 meV per atom in nine of ten, but about one magnetic run in fifty ended in another state."}}, "run_times": {"relaxation_and_ground_state": ["Our DFT code, r²SCAN+rVV10 single point (18 atoms, 3×3×3 k-mesh, spin-polarised): 34 s on 4 vCPUs (AMD EPYC).", "Our DFT code, r²SCAN+rVV10 single point, 4 runs (18 atoms): from 9 s (90 k-points, light settings) to 23 s (90 k-points, spin-polarised, light settings) on 16 vCPUs (AMD EPYC), summing to 69 s.", "Our DFT code, r²SCAN+rVV10 relaxation, 2 runs (18 atoms, 90 k-points, spin-polarised, 5 steps): 54 to 56 s each on 16 vCPUs (AMD EPYC).", "Our DFT code, r²SCAN+rVV10 single point with band energies (18 atoms, 96 k-points, bands at 95 k-points): 31 s on 16 vCPUs (AMD EPYC).", "Our DFT code, r²SCAN+rVV10 single point with density of states (18 atoms, 48 k-points, 384-point k-mesh for the density of states): 22 s on 16 vCPUs (AMD EPYC).", "Our DFT code, r²SCAN+rVV10+SOC single point with density of states (18 atoms, 48 k-points, 384-point k-mesh for the density of states): 86 s on 16 vCPUs (AMD EPYC).", "Together these used 87 vCPU-minutes."]}}